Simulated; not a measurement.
{"formula": "Y(TeO3)Br", "space_group": "Pnma", "property": "relaxed structure and formation energy", "method": {"name": "r²SCAN", "program": "dft", "known_error": "On oxides and halides in our tests, it missed measured formation enthalpies by 0.07 eV per atom and volumes by 1% on average. Its competing phases and elements may have used any of our builds. Put on one zero, their energies agreed within 0.13 meV per atom in nine of ten, but about one magnetic run in fifty ended in another state."}, "notes": ["A learned potential took the relaxation's first steps, and DFT finished it. No distortion of lower symmetry was looked for, except any that an order of spins or orbitals brings, so the crystal may be unstable against one.", "The values with spin–orbit coupling rest on a further run, with no atom moved. All the others leave it out.", "The hull is built from a list of measured and predicted phases of these elements, in the same method. Most of those were relaxed by a learned potential and then loosely by DFT, which in a few left the potential's cell as it was.", "In our tests the cohesive energies of 22 transition metals missed by 0.4 eV per atom on average, and a compound carries its elements' errors in proportion.", "A label such as O1 counts that element's sites, in the structure's order.", "Our list of phases has no other structure of this formula, so none was compared.", "The gap in r²SCAN is typically 20 to 30% too narrow, by our tests."], "values": {"formation_energy_eV_per_atom": -2.244, "energy_above_hull_meV_per_atom": 0, "cohesive_energy_eV_per_atom": 4.95, "band_gap_eV": 4.16, "gap_is_direct": false, "least_direct_gap_eV": 4.17, "density_g_per_cm3": 4.68, "volume_Å3_per_atom": 20.37, "magnetic_order": "none", "formation_energy_with_spin_orbit_eV_per_atom": -2.234, "band_gap_with_spin_orbit_eV": 4.08, "least_direct_gap_with_spin_orbit_eV": 4.1, "dimensions_of_bonding": 3, "is_polar": false, "nearest_neighbours_Å": {"Te–O": 1.85, "Y–O": 2.18, "Y–Br": 2.96}, "neighbours": {"Y": "5 O (1 at 2.18, 2 at 2.26 and 2 at 2.36 Å) and 2 Br at 2.96 and 3.00 Å [YO₅Br₂ pentagonal bipyramid]", "Te": "3 O (1 at 1.85 and 2 at 1.89 Å) [TeO₃ trigonal pyramid]", "Br": "2 Y at 2.96 and 3.00 Å (142° apart)", "O1": "1 Te at 1.85 Å and 1 Y at 2.18 Å", "O2": "1 Te at 1.89 Å and 2 Y at 2.26 and 2.36 Å"}, "shortest_distances_of_other_pairs_Å": {"Y–Y": 3.79}, "lowest_mixture_of_other_formulas": [{"formula": "Y5O4(TeO3)2Br3", "space_group": "C2/m", "share_of_atoms": 0.476, "formation_energy_eV_per_atom": -2.822, "structure_is_by_analogy": true}, {"formula": "Y2Te4O11", "space_group": "C2/c", "share_of_atoms": 0.405, "formation_energy_eV_per_atom": -1.995, "structure_is_from": "the Materials Project"}, {"formula": "TeBr4", "space_group": "C2/c", "share_of_atoms": 0.119, "formation_energy_eV_per_atom": -0.417, "structure_is_from": "the Materials Project"}], "energy_above_that_mixture_meV_per_atom": -43}, "structure": {"cell": {"a": 7.556, "b": 6.936, "c": 9.329}, "sites": [["Y", "4c", 0.0959, 0.25, 0.0257], ["Te", "4c", 0.193, 0.25, 0.6322], ["Br", "4c", 0.4424, 0.25, 0.1823], ["O", "4c", 0.2458, 0.25, 0.8261], ["O", "8d", 0.1393, 0.5664, 0.0688]], "relaxed_in": "r²SCAN", "before_relaxation": {"source": "a guess, made by putting other elements into another crystal's structure, and relaxing or resizing it with learned potentials", "space_group": "Pnma", "cell": {"a": 7.557, "b": 6.951, "c": 9.325}, "sites": [["Y", "4c", 0.0946, 0.25, 0.0273], ["Te", "4c", 0.1921, 0.25, 0.6328], ["Br", "4c", 0.4414, 0.25, 0.1824], ["O", "4c", 0.2455, 0.25, 0.8276], ["O", "8d", 0.139, 0.5665, 0.0686]]}}, "notes_on_the_results": {"notes": ["Through its 2 Br and 5 O, Y shares edges with 2 Y and 1 Te, and corners with 2 Y and 3 Te. Through its 3 O, Te shares an edge with 1 Y, and corners with 3 Y.", "The formation energy is relative to hcp Y (ferromagnetic in r²SCAN, unlike the real metal; the moments lower that metal by about 40 meV per Y atom), trigonal Te, solid Br₂ and O₂ molecules.", "The relaxed crystal is itself among the listed phases, one built by analogy with a form of HoTeClO₃.", "No moments survive from a start with parallel spins.", "The band gap is indirect, from a point near k = (0.37, 0.3, 0.06) to a point near k = (0.29, 0.43, 0.39). At their nearest, the two edges' k-points lie 0.26 Å⁻¹ apart. The least direct gap lies at a point near k = (0.17, 0.4, 0.39). Here k is in the reciprocal axes of the conventional cell."]}, "run_times": {"relaxation_and_ground_state": ["The learned potential PET-MAD, first guess at the structure, which DFT may not use (24 atoms): 12 s on 4 vCPUs (AMD EPYC).", "r²SCAN single point, 2 runs (24 atoms): 29 s (3×3×3 k-mesh) and 54 s (24 k-points, spin-polarised) on 4 vCPUs (Intel Xeon).", "r²SCAN single point (24 atoms, 90 k-points): 16 s on 16 vCPUs (Intel Xeon).", "r²SCAN relaxation (24 atoms, 24 k-points, 6 steps): 10 s on 16 vCPUs (Intel Xeon).", "r²SCAN single point with band energies, 3 runs (24 atoms, 24 k-points): from 16 s (bands at 30 k-points) to 20 s (bands at 41 k-points) on 16 vCPUs (Intel Xeon), summing to 54 s.", "r²SCAN+SOC single point with band energies (24 atoms, 3×3×3 k-mesh, bands at 16 k-points): 21 s on 16 vCPUs (Intel Xeon).", "Together these used 33 vCPU-minutes."]}}